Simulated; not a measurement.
{"formula": "SrScIrO6", "space_group": "P312", "property": "relaxed structure and formation energy", "method": {"name": "r²SCAN", "program": "our DFT code", "known_error": "On oxides and halides in our tests, it missed measured formation enthalpies by 0.07 eV per atom and volumes by 1% on average. Its competing phases and elements may have used one too. Put on one zero, their energies agreed within 0.13 meV per atom in nine of ten, but about one magnetic run in fifty ended in another state."}, "notes": ["A learned potential took the relaxation's first steps, and DFT finished it. No distortion of lower symmetry was looked for, except any that an order of spins or orbitals brings, so the crystal may be unstable against one.", "The values with spin–orbit coupling rest on a further run, with no atom moved and the spins started along c. All the others leave it out. In our tests on six compounds, our DFT code and VASP differed by 0.01 eV per atom on average in the coupling's effect on the formation energy.", "The hull is built from a list of measured and predicted phases of these elements, in the same method. Most of those were relaxed by a learned potential and then loosely by DFT, which in a few left the potential's cell as it was.", "In our tests the cohesive energies of 22 transition metals missed by 0.4 eV per atom on average, and a compound carries its elements' errors in proportion.", "The states at the Fermi level are averaged over about 0.1 eV.", "The formation energy is relative to fcc Sr (ferromagnetic in r²SCAN, unlike the real metal; the moments lower that metal by about 8 meV per Sr atom), hcp Sc (ferromagnetic in r²SCAN, unlike the real metal; the moments lower that metal by about 40 meV per Sc atom), fcc Ir and O₂ molecules.", "Our list of phases has no other structure of this formula, so none was compared.", "Without a U, r²SCAN can turn an insulating oxide or halide with moments into a metal.", "The magnetic orders were compared without spin–orbit coupling, which is strong on Ir, and can change which is lowest.", "r²SCAN can give a metal moments that are too large, or that the real one lacks, and can choose the wrong order."], "caution": "Some of these results are doubtful; see the notes after them.", "structure": {"cell": {"a": 5.303, "c": 5.278}, "sites": [["Sr", "1a", 0, 0, 0], ["Sc", "1d", "1/3", "2/3", 0.5], ["Ir", "1f", "2/3", "1/3", 0.5], ["O", "6l", 0.3852, 0.0274, 0.7041]], "relaxed_in": "r²SCAN", "before_relaxation": {"source": "a calculated one from the Alexandria database", "space_group": "P312", "cell": {"a": 5.358, "c": 5.349}, "sites": [["Sr", "1a", 0, 0, 0], ["Sc", "1d", "1/3", "2/3", 0.5], ["Ir", "1f", "2/3", "1/3", 0.5], ["O", "6l", 0.3833, 0.0257, 0.7038]]}}, "values": {"formation_energy_eV_per_atom": -2.078, "energy_above_hull_meV_per_atom": 92, "cohesive_energy_eV_per_atom": 5.41, "band_gap_eV": 0.0, "states_at_fermi_level_per_eV_per_atom": 0.52, "unenhanced_sommerfeld_coefficient_mJ_per_K2_per_mol_of_atoms": 1.21, "density_g_per_cm3": 5.44, "volume_Å3_per_atom": 14.28, "magnetic_order": "ferromagnetic", "kind_of_order_is_decided_in_this_method": true, "net_moment_μB_per_formula_unit": 2.0, "formation_energy_with_spin_orbit_eV_per_atom": -2.09, "band_gap_with_spin_orbit_eV": 0.0, "states_at_fermi_level_with_spin_orbit_per_eV_per_atom": 0.5, "dimensions_of_bonding": 3, "is_polar": false, "nearest_neighbours_Å": {"Ir–O": 1.9, "Sc–O": 2.09, "Sr–O": 2.52}, "neighbours": {"Sr": "6 O at 2.52 Å [SrO₆ octahedron, angles 86 to 99°]", "Sc": "6 O at 2.09 Å [ScO₆ octahedron, angles 75 to 96°]", "Ir": "6 O at 1.90 Å [IrO₆ octahedron, angles 84 to 94°]", "O": "1 Ir at 1.90 Å, 1 Sc at 2.09 Å (Ir–O–Sc 100°) and 1 Sr at 2.52 Å"}, "shortest_distances_of_other_pairs_Å": {"Sc–Ir": 3.06}, "lowest_mixture_of_other_formulas": [{"formula": "Sr4Ir6O19", "space_group": "I23", "share_of_atoms": 0.403, "formation_energy_eV_per_atom": -1.56, "structure_is_from": "Alexandria"}, {"formula": "Sr2ScIrO6", "space_group": "C2/m", "share_of_atoms": 0.278, "formation_energy_eV_per_atom": -2.644, "structure_is_from": "the Materials Project"}, {"formula": "Sc2O3", "space_group": "Ia-3", "share_of_atoms": 0.208, "formation_energy_eV_per_atom": -3.857, "structure_is_from": "the Materials Project"}, {"formula": "O2", "space_group": "C2/m", "share_of_atoms": 0.111, "formation_energy_eV_per_atom": -0.028, "structure_is_from": "the Materials Project"}], "energy_above_that_mixture_meV_per_atom": 92}, "notes_on_the_results": {"notes": ["Through its 6 O, Sr shares corners with 6 Sc and 6 Ir. Through its 6 O, Sc shares edges with 3 Ir, and corners with 6 Sr. Through its 6 O, Ir shares edges with 3 Sc, and corners with 6 Sr.", "The Ir ions lie on a symmetry axis and, by a rough count from the net moment, may have their d level partly filled. Uniform strains that split it led to no clearly lower state, but no run started from a Jahn–Teller distortion that alternates from ion to ion. So r²SCAN could have missed a gap that needs such a distortion, or an order of the orbitals or charges."]}, "run_times": {"relaxation_and_ground_state": ["The learned potential PET-MAD, first guess at the structure, which DFT may not use (9 atoms): 15 s on 4 vCPUs (AMD EPYC).", "Our DFT code, r²SCAN single point, 9 runs (9 atoms): from 10 s (7×7×7 k-mesh, light settings) to 27 s (384 k-points, spin-polarised, light settings) on 4 vCPUs (AMD EPYC), summing to 2.7 min.", "Our DFT code, r²SCAN single point, 9 runs (spin-polarised): from 16 s (18 atoms, 150 k-points, light settings) to 4.2 min (36 atoms, 384 k-points) on 16 vCPUs (AMD EPYC), summing to 9.7 min.", "Our DFT code, r²SCAN relaxation, 5 runs (spin-polarised): from 14 s (9 atoms, 7×7×7 k-mesh, 4 steps) to 1.7 min (36 atoms, 80 k-points, 7 steps) on 16 vCPUs (AMD EPYC), summing to 3.8 min.", "Our DFT code, r²SCAN single point with band energies, 2 runs (9 atoms, 1,536 k-points, spin-polarised): 25 s (bands at 21 k-points) and 34 s (bands at 249 k-points) on 16 vCPUs (AMD EPYC).", "Our DFT code, r²SCAN single point with density of states (9 atoms, 150 k-points, 1,200-point k-mesh for the density of states, spin-polarised): 18 s on 16 vCPUs (AMD EPYC).", "Our DFT code, r²SCAN+SOC single point with density of states (9 atoms, 150 k-points, 1,200-point k-mesh for the density of states): 71 s on 16 vCPUs (AMD EPYC).", "Together these used 4.4 vCPU-hours."]}}